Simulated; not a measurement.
{"step": "Ru(CH2CHCHCH2)(PhEt)* + O* → Ru(CH2CHCHCH2)* + cyclo[C(CH2CH3)CH(O)CHCHCHCH]*", "abbreviations": {"PhEt": "ethylbenzene, C8H10"}, "face": "Ru(10-11)", "about": "Part of a network of reactions for the thermal atomic layer deposition of Ru on itself. The slab was cut from the crystal at rev-vdW-DF2's lattice (a = 2.711, c = 4.276 Å), and is 6.5 Å thick, with its lowest 50% of atoms held. In rev-vdW-DF2 its surface energy is 10% above that of the lowest face that was tried, (0001). In rev-vdW-DF2's tests of this slab with Cl, CO and an adatom, a finer k-mesh than the energies' moved an energy of adsorption by up to 0.02 eV (1.0%), a wider cell (where the site was the same) by 0.008 eV (0.4%), and more held layers by 0.09 eV (4.8%), where the percentages are of those energies' mean size.", "method": "Plane-wave PAW DFT in our DFT code. rev-vdW-DF2 made the structures and vibrations, from starts that learned potentials proposed, and r²SCAN+rVV10, optB88-vdW and RPBE are single points on those structures. optB88-vdW is close kin to rev-vdW-DF2, so their agreement shows little, and RPBE has no dispersion, so it binds large fragments too weakly. A star marks what is adsorbed. Each fragment is alone in its cell on a clean face, where a film that grows is crowded and rough. Energies are electronic, with no zero-point energy unless they say so. The slab is Ru96, with its lowest 48 atoms held, in a cell of 1.59 nm² by 25 Å, with a dipole correction. Its k-mesh is 2×2 shifted for structures and 2×2 shifted for energies, which are extrapolated from a Gaussian smearing of 0.2 eV. Each energy had a search for lower electronic states. rev-vdW-DF2's also tested for a magnet, and the other methods have spin only where it found one. Wavenumbers are with the slab held still, so by the reduced mass the stretch of a bond to one of its atoms is too low, by up to about half where that atom is much the lighter. Reactants and products are each at their lowest found, and apart, from runs that aren't among those timed here. For a metal complex that any cycle doses, a whole silane, H2, O2, O3 and N2O, that is only among the forms in which it lands from the gas. Atoms count as bonded within 1.22 times the sum of their covalent radii plus 0.1 Å, and hollows of different stacking aren't told apart.", "search": "The learned potential PET-MAD began 64 scans, and refined the lowest, which it also tried at 24 other places. Another learned potential climbed from 32 copies of the lowest tops. DFT tried 3 of the lowest paths, and a lower one may exist. Moves between sites and conformers are taken to be faster than the step. One calculator jumped between all these structures, which is the likely cause of any warning on its trajectory's energy.", "known_errors": ["Against 15 barriers of small molecules on Ru, Rh, Ir and NiAl, derived from measurements (three are those of functionals that match molecular beams, one of them RPBE), the mean absolute error was 0.41 eV (46% of the mean size) in rev-vdW-DF2, 0.50 (55%) in r²SCAN+rVV10, 0.35 (39%) in optB88-vdW and 0.16 (18%) in RPBE. On average rev-vdW-DF2 put the 7 from the gas 0.56 eV (77%) too low, the 5 splittings on the surface 0.29 eV (31%) too low and the 3 recombinations 0.28 eV (22%) too high. In rev-vdW-DF2, 29 differences between them of over 0.2 eV (0.87 on average) were 58% off, and 86% had the right sign. So rev-vdW-DF2 missed our pass mark (0.2 eV and 25%, with differences under 50% off and 85% right in sign). RPBE met it. Trends between faces are barely tested. No measured case had a halogen, a precursor or a large ligand, or was on Mo or a silicide.", "In all 26 whole reactions that were checked against tabulated enthalpies (of metal halides, carbonyls and RuO₄), all four methods put the way from the gaseous precursor to the film too far uphill, by a mean 1.6 to 1.9 eV a molecule (47% to 57% of the mean size). Their spread doesn't show this error, and how it's shared among the steps is unknown.", "A random 162 steps were searched again on PET-MAD alone, about three times as hard and from another seed. In rev-vdW-DF2 its top was over 0.1 eV lower (about 14% of a typical barrier) in 24, and that much higher in 11. Only 10 of the lower ones were converged saddles that lead to the products, and those were at most 0.5 eV lower.", "As a test of the program alone, VASP made r²SCAN+rVV10 single points on the same structures for 1099 steps of smaller fragments without spin. Its barriers differed from our DFT code's by a mean 0.004 eV (0.6% of their mean size), and by at most 0.03."], "outcome": "The top is a saddle that was converged on DFT's forces, with a negative curvature along its mode. DFT relaxations from its two sides gave the structures before and after it. Those could stop at 0.05 eV/Å, so either may be a shelf and no true minimum.", "top_above_the_reactants_eV": {"r²SCAN+rVV10": 4.02, "optB88-vdW": 3.42, "RPBE": 2.97}, "reaction_energy_eV": {"rev-vdW-DF2": 0.92, "r²SCAN+rVV10": 0.93, "optB88-vdW": 0.85, "RPBE": 0.87, "range": "0.08 eV, 9% of their mean size (0.08 eV without RPBE)", "signs": "agree"}, "rates": {"about": "By transition-state theory, at kT/h over the highest in free energy of the top and the two sides, with no tunnelling, diffusion or count of equivalent paths. Where two fragments meet, a constant is per site, and is to be multiplied by both coverages. The adsorbate's atoms vibrate harmonically on a rigid slab, with imaginary modes and those under 50 cm⁻¹ raised to that, which understates the entropy of what is loosely bound.", "°C": [200, 300, 400], "forward": {"rev-vdW-DF2_zero_point_change_to_the_top_eV": -0.03, "rev-vdW-DF2_prefactor_over_the_top_at_300_°C_per_s": "1.6e+14", "log10_rate_constant_per_s": {"rev-vdW-DF2": [-25.0, -18.1, -13.2], "r²SCAN+rVV10": [-28.4, -20.9, -15.6], "optB88-vdW": [-22.0, -15.6, -11.1], "RPBE": [-17.2, -11.7, -7.8], "range": [11.2, 9.2, 7.8], "range_without_RPBE": [6.4, 5.3, 4.5]}}, "backward": {"rev-vdW-DF2_zero_point_change_to_the_top_eV": -0.11, "rev-vdW-DF2_prefactor_over_the_top_at_300_°C_per_s": "1.0e+14", "log10_rate_constant_per_s": {"rev-vdW-DF2": [-14.5, -9.5, -5.9], "r²SCAN+rVV10": [-17.8, -12.1, -8.2], "optB88-vdW": [-12.3, -7.6, -4.3], "RPBE": [-7.3, -3.5, -0.8], "range": [10.5, 8.6, 7.4], "range_without_RPBE": [5.5, 4.5, 3.9]}}}, "in_rev-vdW-DF2": {"apart": {"Ru(CH2CHCHCH2)(PhEt)*": "Ru to 5 Ru; C to 2 Ru (×2); C to 1 Ru (×6)", "O*": "O to 3 Ru", "Ru(CH2CHCHCH2)*": "Ru to 4 Ru; C to 2 Ru; C to 1 Ru", "cyclo[C(CH2CH3)CH(O)CHCHCHCH]*": "C to 1 Ru (×5); O to 2 Ru"}, "along_the_path": {"before": {"eV_against_the_top_on_the_structures_mesh": -3.68, "parting_Ru1–C28_Å": 2.16, "forming_C20–O30_Å": 4.49, "bonded": "Ru to 5 Ru; C to 2 Ru; C to 1 Ru (×7); O to 3 Ru"}, "top": {"eV_against_the_top_on_the_structures_mesh": 0.0, "parting_Ru1–C28_Å": 5.0, "forming_C20–O30_Å": 1.79, "bonded": "Ru to 4 Ru; C to 2 Ru; C to 1 Ru (×2); H to 1 Ru (×2); O to 2 Ru"}, "after": {"eV_against_the_top_on_the_structures_mesh": -1.79, "parting_Ru1–C28_Å": 4.71, "forming_C20–O30_Å": 1.35, "bonded": "Ru to 4 Ru; C to 2 Ru; C to 1 Ru (×2); H to 3 Ru; O to 2 Ru"}}, "at_the_top": {"bonds_to_the_slab_Å": {"Ru1–Ru(s)": [2.49, 2.49, 2.52, 2.55], "C2–Ru(s)": [2.26, 2.47], "C5–Ru(s)": [2.18], "H21–Ru(s)": [1.91], "C22–Ru(s)": [2.21], "H23–Ru(s)": [1.93], "O30–Ru(s)": [2.0, 2.04]}, "own_bonds_Å": {"C2–C5": 1.44, "Ru1–C7": 2.36, "C5–C7": 1.46, "Ru1–C9": 2.12, "C7–C9": 1.42, "C12–C16": 1.54, "C16–C19": 1.5, "C19–C20": 1.44, "C20–H21": 1.16, "C20–C22": 1.45, "C22–H23": 1.18, "C22–C24": 1.42, "C24–C26": 1.38, "C19–C28": 1.38, "C26–C28": 1.42}, "bader_charge_e": -0.98, "bader_charges_e": {"Ru1": 0.14, "C2": -0.23, "C5": -0.1, "C7": -0.07, "C9": -0.18, "C12": 0.03, "C16": 0.06, "C19": 0.0, "C20": 0.15, "C22": -0.18, "C24": -0.03, "C26": -0.02, "C28": -0.02, "O30": -0.81}, "work_function_eV": {"clean": 5.2, "with_it": 4.37}, "d_band_centre_of_the_bonded_atoms_when_clean_eV": -1.38, "largest_move_of_a_slab_atom_Å": 0.14, "wavenumbers_cm-1": "486i 41 50 65 67 83 92 124 130 147 153 160 172 173 183 222 243 251 287 329 346 374 406 421 464 470 505 540 560 581 640 685 696 721 749 763 767 815 824 838 877 885 900 912 920 934 949 987 1020 1041 1046 1050 1068 1089 1148 1150 1192 1233 1236 1254 1302 1312 1343 1351 1355 1376 1393 1412 1425 1437 1443 1453 1488 1548 2038 2168 2842 2888 2939 2960 2979 3000 3003 3021 3031 3045 3049 3058 3065 3093", "structure_Å": "Ru1 0.00 0.00 1.51; C2 3.59 -1.42 1.98; H3 4.53 -1.92 2.23; H4 3.58 -0.33 2.21; C5 2.39 -2.15 2.30; H6 2.54 -3.21 2.57; C7 1.14 -1.61 2.81; H8 0.37 -2.37 2.98; C9 0.91 -0.34 3.40; H10 0.09 -0.25 4.14; H11 1.74 0.36 3.53; C12 -7.17 1.54 4.10; H13 -8.10 0.99 4.32; H14 -7.34 2.19 3.23; H15 -6.94 2.19 4.97; C16 -6.01 0.56 3.84; H17 -5.90 -0.11 4.71; H18 -6.27 -0.08 2.98; C19 -4.70 1.23 3.57; C20 -4.38 1.64 2.22; H21 -4.74 0.78 1.53; C22 -3.10 2.26 1.94; H23 -3.21 3.29 1.37; C24 -2.16 2.40 2.99; H25 -1.23 2.94 2.79; C26 -2.46 1.95 4.27; H27 -1.73 2.08 5.07; C28 -3.73 1.39 4.54; H29 -3.95 1.05 5.56; O30 -5.57 2.75 1.48; Ru(s) 1.71 0.29 -0.27; Ru(s) -0.03 -1.85 -0.24; Ru(s) -0.21 2.02 0.06; Ru(s) -2.06 -0.22 0.08; Ru(s) 4.30 -0.11 0.02; Ru(s) 2.59 -2.24 0.13; Ru(s) -4.64 0.23 -0.29; Ru(s) -2.84 2.32 -0.25; Ru(s) -4.93 4.08 0.08; Ru(s) -6.72 1.92 0.07"}}, "notes": ["Whatever has over nine atoms other than H is in a wider cell than the rest. Each energy is taken against its own cell's clean slab.", "Past the top further bonds part, to give Ru(CH2CHCHCH2)* + cyclo[C(CH2CH3)C(O)CHCHCHCH]* + H*, so the path doesn't end at the equation's products, and any backward rate follows only from detailed balance."], "notes_on_the_results": {"doubts": ["Ru(CH2CHCHCH2)(PhEt)* has a ring that lies on the slab, and holds its Ru by only one carbon, so it's well on the way to splitting."]}, "run_times": ["a search for a fragment's poses with the learned potential PET-MAD (125 atoms): 1,212 s on 16 vCPUs (AMD EPYC).", "a search for a step's saddles with the learned potential PET-MAD (126 atoms): 4,614 s on 16 vCPUs (Intel Xeon).", "rev-vdW-DF2 search for a saddle and its ends in our DFT code, with the learned potential PET-MAD choosing the steps, 2 runs (126 atoms): 6,235 to 6,285 s each on 16 vCPUs (AMD EPYC, Intel Xeon).", "rev-vdW-DF2 relaxation of a slab in our DFT code (96 atoms): 107 s on 16 vCPUs (Intel Xeon).", "rev-vdW-DF2 single point on a slab in our DFT code, with a search for lower electronic states, 3 runs (96 to 126 atoms): 45 to 675 s each on 16 vCPUs (AMD EPYC, Intel Xeon).", "r²SCAN+rVV10 single point on a slab in our DFT code, with a search for lower electronic states, 2 runs (96 to 126 atoms): 422 to 851 s each on 16 vCPUs (Intel Xeon).", "optB88-vdW single point on a slab in our DFT code, with a search for lower electronic states, 2 runs (96 to 126 atoms): 58 to 137 s each on 16 vCPUs (AMD EPYC, Intel Xeon).", "RPBE single point on a slab in our DFT code, with a search for lower electronic states, 2 runs (96 to 126 atoms): 39 to 85 s each on 16 vCPUs (AMD EPYC).", "searches for saddles and their ends with a learned potential, and not DFT (126 atoms): 36 s on one shared H100.", "rev-vdW-DF2 force constants of an adsorbate by finite differences in our DFT code, 5 runs (126 atoms): 1,339 to 5,298 s each on 16 vCPUs (AMD EPYC, Intel Xeon)."]}